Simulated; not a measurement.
{"molecule": "Ta(NEt)I3", "what": "The cross section and rate for the ionisation of (ethylimido)triiodotantalum by electrons, with its polarisability, in the gas", "formula": "C2H5I3NTa", "ligands": {"NEt": "ethylimido"}, "about": "Each species is calculated as one molecule in vacuum, in its lowest form found. Molecules are chosen to fill series, and some have never been made.", "series": ["The ions of Ta(NEt)X3, in the gas"], "method": {"structure": "The lowest form found of the neutral, a singlet, from starts that the learned potential OrbMol-v2 proposed. It was relaxed in ωB97X-D3(BJ), in PySCF.", "cross_section": "The binary-encounter-Bethe (BEB) model of Kim and Rudd (Phys. Rev. A 50, 3954), a formula with no fitted constant, on the binding and kinetic energies of Hartree–Fock orbitals from PySCF 2.15.1. Those are in def2-TZVP. The level with the largest share (85%) of the orbital that ωB97X-D3(BJ)'s ion lacks is moved to ωB97M-V's vertical ionisation energy, as is any that lies above that, and the others keep Hartree–Fock's energies, which are often too deep. The rates depend strongly on those levels, so they're rougher than the peak. It's the total over all the ions that a collision gives, but leaves out excitation followed by autoionisation. Orbitals of like energies are listed together. Atoms beyond Ne have that basis uncontracted, and SBKJC core potentials, after Huo and Kim (Chem. Phys. Lett. 319, 576). Ionisation from those cores is left out.", "on_G₀W₀'s_levels": "The same sum, on ωB97X-D3(BJ)'s orbitals in that basis, with their binding energies from PySCF's G₀W₀ (density-fitted, by analytic continuation), and with no level moved. Each estimates a band of the photoelectron spectrum, without spin–orbit coupling, though beyond about 20 eV a real band often breaks up into satellites. Levels that DFT puts deeper than 40 eV only keep DFT's energies, and are marked so. A level's make-up is Löwdin's, in the free atoms' orbitals.", "dipole_and_polarisability": "ωB97M-V without its VV10 term, in PySCF, with all electrons in x2c-TZVPPall and diffuse functions. The polarisability is the electronic part alone, from the dipole in small static fields."}, "checks_against_measurements": ["On 1 measured peak cross section of a transition metal's compound, BEB on Hartree–Fock's levels is off by 0.30 Å² (2.0%), but that is too few to judge. BEB on G₀W₀'s levels is off by 9.7%.", "The rates, and the cross sections away from the peak, aren't checked.", "On 23 measured first photoelectron bands of transition metals' compounds (mostly closed shells), G₀W₀ is off by a mean of 0.25 eV (2.6%) and at most 0.7 eV, which passes the limit of 5% that was set beforehand. Their deeper levels aren't checked.", "On 16 measured polarisabilities (of hydrides, halides, three metallocenes and OsO4), ωB97M-V is off by a mean of 0.31 Å³ (3.6%), which passes the limit of 6% that was set beforehand, as do its trends. It had no case like this one, so this counts as unchecked."], "vertical_ionisation_energy_eV": {"ωB97M-V": 9.12, "PBE0-D3(BJ)": 8.73, "r²SCAN-D4": 8.53, "B2GP-PLYP-D3(BJ)": 9.09, "CCSD(T)": 9.09}, "Hartree–Fock_orbitals_[binding_eV,kinetic_eV,electrons]": [[9.9, 21.8, 4, "moved to the ionisation energy"], [10.0, 13.7, 2], [11.0, 12.7, 2], [11.1, 14.6, 4], [11.8, 21.2, 4], [12.3, 25.8, 4], [13.0, 15.9, 2], [14.5, 30.4, 4], [15.5, 36.6, 2], [17.2, 37.0, 2], [17.6, 25.4, 2], [22.4, 40.5, 2], [24.4, 11.2, 6], [26.6, 42.3, 2], [31.4, 47.4, 2], [51.6, 46.3, 6], [90.4, 35.9, 2], [306.2, 435.9, 4], [423.9, 602.0, 2]], "BEB_cross_section_Å²": {"10 eV": 0.361, "12 eV": 2.04, "15 eV": 6.38, "20 eV": 12.9, "30 eV": 20.6, "50 eV": 25.7, "70 eV": 26.0, "100 eV": 24.4, "200 eV": 18.4, "500 eV": 10.4, "1000 eV": 6.21}, "its_peak": {"eV": 62, "Å²": 26.1}, "BEB_rate_coefficient_for_Maxwellian_electrons_m³_per_s": {"kT = 2 eV": {"value": 1.1e-15, "with_the_methods'_highest_and_lowest_ionisation_energies": [1.1e-15, 1.4e-15]}, "kT = 3 eV": {"value": 8.1e-15, "with_the_methods'_highest_and_lowest_ionisation_energies": [8.1e-15, 9.2e-15]}, "kT = 5 eV": {"value": 4.7e-14, "with_the_methods'_highest_and_lowest_ionisation_energies": [4.7e-14, 5.1e-14]}, "kT = 10 eV": {"value": 2.2e-13, "with_the_methods'_highest_and_lowest_ionisation_energies": [2.2e-13, 2.3e-13]}}, "on_G₀W₀'s_levels": {"G₀W₀_levels_[binding_eV,kinetic_eV,electrons,make-up]": [[9.3, 24.4, 4, "69% I 5p, 22% N 2p"], [9.6, 13.9, 2, "100% I 5p"], [10.4, 13.2, 2, "93% I 5p"], [10.5, 16.4, 4, "83% I 5p"], [11.0, 20.9, 4, "57% I 5p, 25% Ta 5d"], [11.3, 24.2, 4, "52% I 5p, 28% Ta 5d"], [12.1, 16.7, 2, "73% I 5p"], [13.5, 31.2, 4, "47% C 2p, 35% H 1s"], [14.1, 37.6, 2, "56% C 2p, 24% N 2p"], [15.5, 37.3, 2, "39% C 2p, 29% N 2p"], [16.2, 26.0, 2, "59% C 2p, 25% H 1s"], [19.8, 41.6, 2, "27% H 1s, 25% C 2s"], [20.9, 11.8, 6, "89% I 5s"], [23.0, 41.6, 2, "35% C 2s, 22% H 1s"], [26.6, 47.6, 2, "35% N 2s, 34% C 2s"], [46.4, 46.2, 6, "97% Ta 5p", "DFT's"], [80.8, 36.4, 2, "97% Ta 5s", "DFT's"], [280.2, 435.5, 4, "99% C 1s", "DFT's"], [392.6, 601.3, 2, "100% N 1s", "DFT's"]], "BEB_cross_section_Å²": {"10 eV": 0.346, "12 eV": 2.8, "15 eV": 7.87, "20 eV": 15.0, "30 eV": 23.6, "50 eV": 28.8, "70 eV": 28.9, "100 eV": 27.0, "200 eV": 20.2, "500 eV": 11.3, "1000 eV": 6.76}, "its_peak": {"eV": 60, "Å²": 29.2}, "BEB_rate_coefficient_for_Maxwellian_electrons_m³_per_s": {"kT = 2 eV": 1.4e-15, "kT = 3 eV": 9.9e-15, "kT = 5 eV": 5.6e-14, "kT = 10 eV": 2.5e-13}, "agreement": "Its first level, at 9.31 eV, is 1% above ωB97M-V's vertical ionisation energy without its spin–orbit shift. Its peak is 12% above that on Hartree–Fock's levels, and its rate at kT = 3 eV is 21% above theirs."}, "in_ωB97M-V": {"dipole_moment_D": 2.02, "mean_polarisability_Å³": 27.1}, "atoms_in_ωB97X-D3(BJ)_Å": "Ta 0.000 0.000 0.000; C 2.609 -0.368 2.938; C 2.371 0.769 1.950; N 1.303 0.454 1.048; H 1.709 -0.558 3.525; H 2.871 -1.286 2.407; H 3.424 -0.113 3.619; H 3.274 0.965 1.362; H 2.117 1.693 2.480; I -1.849 1.829 0.295; I 0.988 -0.052 -2.424; I -0.786 -2.359 0.818", "run_times": ["ωB97X-D3(BJ) relaxations of a neutral species, with its vibrations, and its single points in four functionals and with spin–orbit coupling, and its ions at that structure, its Hartree–Fock orbitals and its dipole in small fields, in PySCF (12 atoms): 1,440 s on 16 vCPUs (AMD EPYC).", "ωB97X-D3(BJ) single points of a neutral and its cation, with the neutral's Hartree–Fock orbitals and G0W0 levels, in PySCF (12 atoms): 258 s on 16 vCPUs (AMD EPYC)."]}